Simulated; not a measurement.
{"series": "A molecule breaks one of a surface atom's bonds (the etchant: HF; the proton's relay: none; the atom's end groups: Br; the atom's bonds to the solid: 3; the kind of bond: one to the solid)", "what_changes": "the surface and its site", "about": "These values are gathered from the members' own records, and the series may have further members that aren't given here. A pair of members is compared in the methods that have both. The methods disagree on it if two put it in opposite orders, each by more than any stated margin, and it's otherwise too close to tell if one is within that margin. Signs are counted likewise. A percentage is null where the mean size is within the margin. Agreement between methods doesn't show that they're right.", "quantities": [{"quantity": "the barrier from the lowest earlier minimum on the surface to the saddle, in eV", "methods_and_checks": [{"for": ["Ge(100)-(2×1), with one Br on each dimer atom; site 1; (*Ge)₂(*GeBr)GeBr; bond to *GeBr (a dimer bond)", "Ge(100)-(2×1), with one H on each dimer atom; site 1; (*Ge)₂(*GeH)GeBr; bond to *GeH (a dimer bond)", "Ge(110), with one H on each top Ge atom; site 1; (*Ge)(*GeH)₂GeBr; bond to *GeH (a chain bond)", "Si(100)-(2×1), with one Br on each dimer atom; site 1; (*Si)₂(*SiBr)SiBr; bond to *SiBr (a dimer bond)", "Si(100)-(2×1), with one H on each dimer atom; site 1; (*Si)₂(*SiH)SiBr; bond to *SiH (a dimer bond)", "Si(110), with one H on each top Si atom; site 1; (*Si)(*SiH)₂SiBr; bond to *SiH (a chain bond)", "α-cristobalite SiO₂(101) with 4.9 single silanols per nm²; site 1; (*O)₃SiBr; bond to *O (a back bond)", "β-Si₃N₄(0001) with 6.0 NH₂ and 6.0 NH per nm²; site 1; (*N)₂(*NH)SiBr; bond to *NH (a back bond)"], "about": "Plane-wave PAW DFT on slabs in VASP 6.6.1, with no zero-point terms. A learned potential proposed the structures, r²SCAN+rVV10 converged them, and any other method is a single point on those. Where 17 saddles from the same search were set against experiments, mostly for small molecules on silicon and metals, r²SCAN+rVV10's energy from the gas was off by 0.38 eV on average (70% of their mean size), and too low in 16. Against seven measured activation energies of eliminations from silanes, halodisilanes and germanes in the gas, r²SCAN+rVV10 with zero-point terms was off by 0.18 eV on average (8%), and missed our mark on the changes between like reactions (0.28 eV off, or about 100% of their mean size). On those molecules ωB97M-V (7%) and CCSD(T) (5%) met our marks. The highest step of one atom's removal didn't predict the measured activation energies of eight whole etches of Si and SiO₂, and missed our mark. Three of those, all by halogens or their atoms, had a stage for which no path to a stable product was found, and the other five were off by 0.8 eV on average (about 80%). These checks, and any counts of repeated searches, are from calculations in our DFT code, another code. The quickest 26 of 28 steps that were searched afresh in both codes had the same sort of outcome, though in one a search found only a part of the path. Their r²SCAN+rVV10 barriers and other energies differed by a mean 0.018 eV (under 2%), and by at most 0.05 eV but for two reaction energies (0.13 and 0.28 eV), whose searches probably found different products. The other 2 weren't compared. RPBE has no dispersion term, so can put a state that dispersion binds, as it does a large adsorbed molecule, far too high. The methods' agreement is therefore also counted without it. A value “on a cluster” is a hybrid's on the slab, corrected to the named method on a cluster that is cut from it, and so isn't independent of that hybrid's."}, {"for": ["Ge(111), with one Br on each top Ge atom; site 1; (*Ge)₃GeBr; bond to *Ge (a back bond)", "Si(111), with one Br on each top Si atom; site 1; (*Si)₃SiBr; bond to *Si (a back bond)", "Si(111), with one H on each top Si atom; site 1; (*Si)₃SiBr; bond to *Si (a back bond)"], "about": "Plane-wave PAW DFT on slabs in VASP 6.6.1, with no zero-point terms. A learned potential proposed the structures, r²SCAN+rVV10 converged them, and any other method is a single point on those. Where 17 saddles from the same search were set against experiments, mostly for small molecules on silicon and metals, r²SCAN+rVV10's energy from the gas was off by 0.38 eV on average (70% of their mean size), and too low in 16. Against seven measured activation energies of eliminations from silanes, halodisilanes and germanes in the gas, r²SCAN+rVV10 with zero-point terms was off by 0.18 eV on average (8%), and missed our mark on the changes between like reactions (0.28 eV off, or about 100% of their mean size). On those molecules ωB97M-V (7%) and CCSD(T) (5%) met our marks. The highest step of one atom's removal didn't predict the measured activation energies of eight whole etches of Si and SiO₂, and missed our mark. Three of those, all by halogens or their atoms, had a stage for which no path to a stable product was found, and the other five were off by 0.8 eV on average (about 80%). These checks, and any counts of repeated searches, are from calculations in our DFT code, another code. The quickest 26 of 28 steps that were searched afresh in both codes had the same sort of outcome, though in one a search found only a part of the path. Their r²SCAN+rVV10 barriers and other energies differed by a mean 0.018 eV (under 2%), and by at most 0.05 eV but for two reaction energies (0.13 and 0.28 eV), whose searches probably found different products. The other 2 weren't compared. RPBE has no dispersion term, so can put a state that dispersion binds, as it does a large adsorbed molecule, far too high. The methods' agreement is therefore also counted without it."}], "members": [{"member": "Ge(100)-(2×1), with one Br on each dimer atom; site 1; (*Ge)₂(*GeBr)GeBr; bond to *GeBr (a dimer bond)", "r²SCAN+rVV10": 1.94, "HSE06-D3(BJ)": 2.01, "rev-vdW-DF2": 1.8, "RPBE": 2.02}, {"member": "Ge(100)-(2×1), with one H on each dimer atom; site 1; (*Ge)₂(*GeH)GeBr; bond to *GeH (a dimer bond)", "r²SCAN+rVV10": 1.63, "HSE06-D3(BJ)": 1.72, "rev-vdW-DF2": 1.47, "RPBE": 1.66}, {"member": "Ge(110), with one H on each top Ge atom; site 1; (*Ge)(*GeH)₂GeBr; bond to *GeH (a chain bond)", "note": "Its highest saddle adds the acid across the bond the other way round, and the H and the halogen then change places. ", "r²SCAN+rVV10": 2.07, "HSE06-D3(BJ)": 2.23, "rev-vdW-DF2": 1.99, "RPBE": 2.28}, {"member": "Ge(111), with one Br on each top Ge atom; site 1; (*Ge)₃GeBr; bond to *Ge (a back bond)", "note": "Its own record lists a doubt. The path's end has H74 on the far side of Ge39 from the bond that parted.", "r²SCAN+rVV10": 2.74, "HSE06-D3(BJ)": 2.98, "rev-vdW-DF2": 2.5, "RPBE": 2.96}, {"member": "Si(100)-(2×1), with one Br on each dimer atom; site 1; (*Si)₂(*SiBr)SiBr; bond to *SiBr (a dimer bond)", "r²SCAN+rVV10": 1.97, "HSE06-D3(BJ)": 2.0, "rev-vdW-DF2": 1.83, "RPBE": 2.01, "ωB97M-V on a cluster": 2.04}, {"member": "Si(100)-(2×1), with one H on each dimer atom; site 1; (*Si)₂(*SiH)SiBr; bond to *SiH (a dimer bond)", "note": "Its own record lists a doubt.", "r²SCAN+rVV10": 1.73, "HSE06-D3(BJ)": 1.85, "rev-vdW-DF2": 1.62, "RPBE": 1.81, "ωB97M-V on a cluster": 1.86}, {"member": "Si(110), with one H on each top Si atom; site 1; (*Si)(*SiH)₂SiBr; bond to *SiH (a chain bond)", "note": "Its highest saddle adds the acid across the bond the other way round, and the H and the halogen then change places. ", "r²SCAN+rVV10": 2.04, "HSE06-D3(BJ)": 2.2, "rev-vdW-DF2": 1.95, "RPBE": 2.2}, {"member": "Si(111), with one Br on each top Si atom; site 1; (*Si)₃SiBr; bond to *Si (a back bond)", "note": "Its own record lists a doubt. The path's end has H74 on the far side of Si45 from the bond that parted.", "r²SCAN+rVV10": 2.62, "HSE06-D3(BJ)": 2.83, "rev-vdW-DF2": 2.49, "RPBE": 2.95}, {"member": "Si(111), with one H on each top Si atom; site 1; (*Si)₃SiBr; bond to *Si (a back bond)", "note": "Its own record lists a doubt.", "r²SCAN+rVV10": 2.05, "HSE06-D3(BJ)": 2.29, "rev-vdW-DF2": 1.94, "RPBE": 2.24}, {"member": "α-cristobalite SiO₂(101) with 4.9 single silanols per nm²; site 1; (*O)₃SiBr; bond to *O (a back bond)", "r²SCAN+rVV10": 1.66, "HSE06-D3(BJ)": 1.74, "rev-vdW-DF2": 1.58, "RPBE": 1.8}, {"member": "β-Si₃N₄(0001) with 6.0 NH₂ and 6.0 NH per nm²; site 1; (*N)₂(*NH)SiBr; bond to *NH (a back bond)", "note": "The reacting atom loses a halogen on the way, so the path doesn't end in the named product. The bond may stay as a dative one, so this is an addition across it."}], "agreement": {"margin": 0.03, "all methods but RPBE and ωB97M-V on a cluster": {"on_each_member's_sign": {"agree": 10, "disagree": 0}, "on_each_pair's_order": {"agree": 39, "disagree": 1, "too_close_to_tell": 5}}, "all methods": {"on_each_member's_sign": {"agree": 10, "disagree": 0}, "on_each_pair's_order": {"agree": 38, "disagree": 1, "too_close_to_tell": 6}}, "HSE06-D3(BJ) against r²SCAN+rVV10": {"on_each_member's_sign": {"agree": 10, "disagree": 0}, "on_each_pair's_order": {"agree": 40, "disagree": 0, "too_close_to_tell": 5}, "mean_difference": 0.14, "mean_absolute_difference_as_percent_of_the_mean_size": 6.8, "mean_absolute_difference_in_changes_between_members_as_percent_of_their_mean_size": 21.2}, "rev-vdW-DF2 against r²SCAN+rVV10": {"on_each_member's_sign": {"agree": 10, "disagree": 0}, "on_each_pair's_order": {"agree": 39, "disagree": 0, "too_close_to_tell": 6}, "mean_difference": -0.128, "mean_absolute_difference_as_percent_of_the_mean_size": 6.3, "mean_absolute_difference_in_changes_between_members_as_percent_of_their_mean_size": 12.5}, "RPBE against r²SCAN+rVV10": {"on_each_member's_sign": {"agree": 10, "disagree": 0}, "on_each_pair's_order": {"agree": 38, "disagree": 0, "too_close_to_tell": 7}, "mean_difference": 0.148, "mean_absolute_difference_as_percent_of_the_mean_size": 7.2, "mean_absolute_difference_in_changes_between_members_as_percent_of_their_mean_size": 26.4}, "ωB97M-V on a cluster against r²SCAN+rVV10": {"on_each_member's_sign": {"agree": 2, "disagree": 0}, "on_each_pair's_order": {"agree": 1, "disagree": 0}, "mean_difference": 0.1, "mean_absolute_difference_as_percent_of_the_mean_size": 5.4, "mean_absolute_difference_in_changes_between_members_as_percent_of_their_mean_size": 25.0}}}, {"quantity": "the largest rise on the whole way from the reactants to the products, any desorption included, in eV", "methods_and_checks": [{"for": ["Ge(100)-(2×1), with one Br on each dimer atom; site 1; (*Ge)₂(*GeBr)GeBr; bond to *GeBr (a dimer bond)", "Ge(100)-(2×1), with one H on each dimer atom; site 1; (*Ge)₂(*GeH)GeBr; bond to *GeH (a dimer bond)", "Ge(110), with one H on each top Ge atom; site 1; (*Ge)(*GeH)₂GeBr; bond to *GeH (a chain bond)", "Si(100)-(2×1), with one Br on each dimer atom; site 1; (*Si)₂(*SiBr)SiBr; bond to *SiBr (a dimer bond)", "Si(100)-(2×1), with one H on each dimer atom; site 1; (*Si)₂(*SiH)SiBr; bond to *SiH (a dimer bond)", "Si(110), with one H on each top Si atom; site 1; (*Si)(*SiH)₂SiBr; bond to *SiH (a chain bond)", "α-cristobalite SiO₂(101) with 4.9 single silanols per nm²; site 1; (*O)₃SiBr; bond to *O (a back bond)", "β-Si₃N₄(0001) with 6.0 NH₂ and 6.0 NH per nm²; site 1; (*N)₂(*NH)SiBr; bond to *NH (a back bond)"], "about": "Plane-wave PAW DFT on slabs in VASP 6.6.1, with no zero-point terms. A learned potential proposed the structures, r²SCAN+rVV10 converged them, and any other method is a single point on those. Where 17 saddles from the same search were set against experiments, mostly for small molecules on silicon and metals, r²SCAN+rVV10's energy from the gas was off by 0.38 eV on average (70% of their mean size), and too low in 16. Against seven measured activation energies of eliminations from silanes, halodisilanes and germanes in the gas, r²SCAN+rVV10 with zero-point terms was off by 0.18 eV on average (8%), and missed our mark on the changes between like reactions (0.28 eV off, or about 100% of their mean size). On those molecules ωB97M-V (7%) and CCSD(T) (5%) met our marks. The highest step of one atom's removal didn't predict the measured activation energies of eight whole etches of Si and SiO₂, and missed our mark. Three of those, all by halogens or their atoms, had a stage for which no path to a stable product was found, and the other five were off by 0.8 eV on average (about 80%). These checks, and any counts of repeated searches, are from calculations in our DFT code, another code. The quickest 26 of 28 steps that were searched afresh in both codes had the same sort of outcome, though in one a search found only a part of the path. Their r²SCAN+rVV10 barriers and other energies differed by a mean 0.018 eV (under 2%), and by at most 0.05 eV but for two reaction energies (0.13 and 0.28 eV), whose searches probably found different products. The other 2 weren't compared. RPBE has no dispersion term, so can put a state that dispersion binds, as it does a large adsorbed molecule, far too high. The methods' agreement is therefore also counted without it. A value “on a cluster” is a hybrid's on the slab, corrected to the named method on a cluster that is cut from it, and so isn't independent of that hybrid's."}, {"for": ["Ge(111), with one Br on each top Ge atom; site 1; (*Ge)₃GeBr; bond to *Ge (a back bond)", "Si(111), with one Br on each top Si atom; site 1; (*Si)₃SiBr; bond to *Si (a back bond)", "Si(111), with one H on each top Si atom; site 1; (*Si)₃SiBr; bond to *Si (a back bond)"], "about": "Plane-wave PAW DFT on slabs in VASP 6.6.1, with no zero-point terms. A learned potential proposed the structures, r²SCAN+rVV10 converged them, and any other method is a single point on those. Where 17 saddles from the same search were set against experiments, mostly for small molecules on silicon and metals, r²SCAN+rVV10's energy from the gas was off by 0.38 eV on average (70% of their mean size), and too low in 16. Against seven measured activation energies of eliminations from silanes, halodisilanes and germanes in the gas, r²SCAN+rVV10 with zero-point terms was off by 0.18 eV on average (8%), and missed our mark on the changes between like reactions (0.28 eV off, or about 100% of their mean size). On those molecules ωB97M-V (7%) and CCSD(T) (5%) met our marks. The highest step of one atom's removal didn't predict the measured activation energies of eight whole etches of Si and SiO₂, and missed our mark. Three of those, all by halogens or their atoms, had a stage for which no path to a stable product was found, and the other five were off by 0.8 eV on average (about 80%). These checks, and any counts of repeated searches, are from calculations in our DFT code, another code. The quickest 26 of 28 steps that were searched afresh in both codes had the same sort of outcome, though in one a search found only a part of the path. Their r²SCAN+rVV10 barriers and other energies differed by a mean 0.018 eV (under 2%), and by at most 0.05 eV but for two reaction energies (0.13 and 0.28 eV), whose searches probably found different products. The other 2 weren't compared. RPBE has no dispersion term, so can put a state that dispersion binds, as it does a large adsorbed molecule, far too high. The methods' agreement is therefore also counted without it."}], "members": [{"member": "Ge(100)-(2×1), with one Br on each dimer atom; site 1; (*Ge)₂(*GeBr)GeBr; bond to *GeBr (a dimer bond)", "r²SCAN+rVV10": 1.94, "HSE06-D3(BJ)": 2.01, "rev-vdW-DF2": 1.8, "RPBE": 2.15}, {"member": "Ge(100)-(2×1), with one H on each dimer atom; site 1; (*Ge)₂(*GeH)GeBr; bond to *GeH (a dimer bond)", "r²SCAN+rVV10": 1.63, "HSE06-D3(BJ)": 1.72, "rev-vdW-DF2": 1.47, "RPBE": 1.66}, {"member": "Ge(110), with one H on each top Ge atom; site 1; (*Ge)(*GeH)₂GeBr; bond to *GeH (a chain bond)", "note": "Its highest saddle adds the acid across the bond the other way round, and the H and the halogen then change places. ", "r²SCAN+rVV10": 2.07, "HSE06-D3(BJ)": 2.23, "rev-vdW-DF2": 1.99, "RPBE": 2.28}, {"member": "Ge(111), with one Br on each top Ge atom; site 1; (*Ge)₃GeBr; bond to *Ge (a back bond)", "note": "Its own record lists a doubt. The path's end has H74 on the far side of Ge39 from the bond that parted.", "r²SCAN+rVV10": 2.74, "HSE06-D3(BJ)": 2.98, "rev-vdW-DF2": 2.5, "RPBE": 2.96}, {"member": "Si(100)-(2×1), with one Br on each dimer atom; site 1; (*Si)₂(*SiBr)SiBr; bond to *SiBr (a dimer bond)", "r²SCAN+rVV10": 1.97, "HSE06-D3(BJ)": 2.0, "rev-vdW-DF2": 1.83, "RPBE": 2.34, "ωB97M-V on a cluster": 2.04}, {"member": "Si(100)-(2×1), with one H on each dimer atom; site 1; (*Si)₂(*SiH)SiBr; bond to *SiH (a dimer bond)", "note": "Its own record lists a doubt.", "r²SCAN+rVV10": 1.73, "HSE06-D3(BJ)": 1.85, "rev-vdW-DF2": 1.62, "RPBE": 1.81, "ωB97M-V on a cluster": 1.86}, {"member": "Si(110), with one H on each top Si atom; site 1; (*Si)(*SiH)₂SiBr; bond to *SiH (a chain bond)", "note": "Its highest saddle adds the acid across the bond the other way round, and the H and the halogen then change places. ", "r²SCAN+rVV10": 2.04, "HSE06-D3(BJ)": 2.2, "rev-vdW-DF2": 1.95, "RPBE": 2.2}, {"member": "Si(111), with one Br on each top Si atom; site 1; (*Si)₃SiBr; bond to *Si (a back bond)", "note": "Its own record lists a doubt. The path's end has H74 on the far side of Si45 from the bond that parted.", "r²SCAN+rVV10": 2.62, "HSE06-D3(BJ)": 2.83, "rev-vdW-DF2": 2.49, "RPBE": 2.95}, {"member": "Si(111), with one H on each top Si atom; site 1; (*Si)₃SiBr; bond to *Si (a back bond)", "note": "Its own record lists a doubt.", "r²SCAN+rVV10": 2.05, "HSE06-D3(BJ)": 2.29, "rev-vdW-DF2": 1.94, "RPBE": 2.24}, {"member": "α-cristobalite SiO₂(101) with 4.9 single silanols per nm²; site 1; (*O)₃SiBr; bond to *O (a back bond)", "r²SCAN+rVV10": 1.66, "HSE06-D3(BJ)": 1.74, "rev-vdW-DF2": 1.58, "RPBE": 1.8}, {"member": "β-Si₃N₄(0001) with 6.0 NH₂ and 6.0 NH per nm²; site 1; (*N)₂(*NH)SiBr; bond to *NH (a back bond)", "note": "The reacting atom loses a halogen on the way, so the path doesn't end in the named product. The bond may stay as a dative one, so this is an addition across it."}], "agreement": {"margin": 0.03, "all methods but RPBE and ωB97M-V on a cluster": {"on_each_member's_sign": {"agree": 10, "disagree": 0}, "on_each_pair's_order": {"agree": 39, "disagree": 1, "too_close_to_tell": 5}}, "all methods": {"on_each_member's_sign": {"agree": 10, "disagree": 0}, "on_each_pair's_order": {"agree": 35, "disagree": 4, "too_close_to_tell": 6}}, "HSE06-D3(BJ) against r²SCAN+rVV10": {"on_each_member's_sign": {"agree": 10, "disagree": 0}, "on_each_pair's_order": {"agree": 40, "disagree": 0, "too_close_to_tell": 5}, "mean_difference": 0.14, "mean_absolute_difference_as_percent_of_the_mean_size": 6.8, "mean_absolute_difference_in_changes_between_members_as_percent_of_their_mean_size": 21.2}, "rev-vdW-DF2 against r²SCAN+rVV10": {"on_each_member's_sign": {"agree": 10, "disagree": 0}, "on_each_pair's_order": {"agree": 39, "disagree": 0, "too_close_to_tell": 6}, "mean_difference": -0.128, "mean_absolute_difference_as_percent_of_the_mean_size": 6.3, "mean_absolute_difference_in_changes_between_members_as_percent_of_their_mean_size": 12.5}, "RPBE against r²SCAN+rVV10": {"on_each_member's_sign": {"agree": 10, "disagree": 0}, "on_each_pair's_order": {"agree": 35, "disagree": 3, "too_close_to_tell": 7}, "mean_difference": 0.194, "mean_absolute_difference_as_percent_of_the_mean_size": 9.5, "mean_absolute_difference_in_changes_between_members_as_percent_of_their_mean_size": 28.6}, "ωB97M-V on a cluster against r²SCAN+rVV10": {"on_each_member's_sign": {"agree": 2, "disagree": 0}, "on_each_pair's_order": {"agree": 1, "disagree": 0}, "mean_difference": 0.1, "mean_absolute_difference_as_percent_of_the_mean_size": 5.4, "mean_absolute_difference_in_changes_between_members_as_percent_of_their_mean_size": 25.0}}}, {"quantity": "the saddle's energy from the gas, in eV", "methods_and_checks": [{"for": ["Ge(100)-(2×1), with one Br on each dimer atom; site 1; (*Ge)₂(*GeBr)GeBr; bond to *GeBr (a dimer bond)", "Ge(100)-(2×1), with one H on each dimer atom; site 1; (*Ge)₂(*GeH)GeBr; bond to *GeH (a dimer bond)", "Ge(110), with one H on each top Ge atom; site 1; (*Ge)(*GeH)₂GeBr; bond to *GeH (a chain bond)", "Si(100)-(2×1), with one Br on each dimer atom; site 1; (*Si)₂(*SiBr)SiBr; bond to *SiBr (a dimer bond)", "Si(100)-(2×1), with one H on each dimer atom; site 1; (*Si)₂(*SiH)SiBr; bond to *SiH (a dimer bond)", "Si(110), with one H on each top Si atom; site 1; (*Si)(*SiH)₂SiBr; bond to *SiH (a chain bond)", "α-cristobalite SiO₂(101) with 4.9 single silanols per nm²; site 1; (*O)₃SiBr; bond to *O (a back bond)", "β-Si₃N₄(0001) with 6.0 NH₂ and 6.0 NH per nm²; site 1; (*N)₂(*NH)SiBr; bond to *NH (a back bond)"], "about": "Plane-wave PAW DFT on slabs in VASP 6.6.1, with no zero-point terms. A learned potential proposed the structures, r²SCAN+rVV10 converged them, and any other method is a single point on those. Where 17 saddles from the same search were set against experiments, mostly for small molecules on silicon and metals, r²SCAN+rVV10's energy from the gas was off by 0.38 eV on average (70% of their mean size), and too low in 16. Against seven measured activation energies of eliminations from silanes, halodisilanes and germanes in the gas, r²SCAN+rVV10 with zero-point terms was off by 0.18 eV on average (8%), and missed our mark on the changes between like reactions (0.28 eV off, or about 100% of their mean size). On those molecules ωB97M-V (7%) and CCSD(T) (5%) met our marks. The highest step of one atom's removal didn't predict the measured activation energies of eight whole etches of Si and SiO₂, and missed our mark. Three of those, all by halogens or their atoms, had a stage for which no path to a stable product was found, and the other five were off by 0.8 eV on average (about 80%). These checks, and any counts of repeated searches, are from calculations in our DFT code, another code. The quickest 26 of 28 steps that were searched afresh in both codes had the same sort of outcome, though in one a search found only a part of the path. Their r²SCAN+rVV10 barriers and other energies differed by a mean 0.018 eV (under 2%), and by at most 0.05 eV but for two reaction energies (0.13 and 0.28 eV), whose searches probably found different products. The other 2 weren't compared. RPBE has no dispersion term, so can put a state that dispersion binds, as it does a large adsorbed molecule, far too high. The methods' agreement is therefore also counted without it. A value “on a cluster” is a hybrid's on the slab, corrected to the named method on a cluster that is cut from it, and so isn't independent of that hybrid's."}, {"for": ["Ge(111), with one Br on each top Ge atom; site 1; (*Ge)₃GeBr; bond to *Ge (a back bond)", "Si(111), with one Br on each top Si atom; site 1; (*Si)₃SiBr; bond to *Si (a back bond)", "Si(111), with one H on each top Si atom; site 1; (*Si)₃SiBr; bond to *Si (a back bond)"], "about": "Plane-wave PAW DFT on slabs in VASP 6.6.1, with no zero-point terms. A learned potential proposed the structures, r²SCAN+rVV10 converged them, and any other method is a single point on those. Where 17 saddles from the same search were set against experiments, mostly for small molecules on silicon and metals, r²SCAN+rVV10's energy from the gas was off by 0.38 eV on average (70% of their mean size), and too low in 16. Against seven measured activation energies of eliminations from silanes, halodisilanes and germanes in the gas, r²SCAN+rVV10 with zero-point terms was off by 0.18 eV on average (8%), and missed our mark on the changes between like reactions (0.28 eV off, or about 100% of their mean size). On those molecules ωB97M-V (7%) and CCSD(T) (5%) met our marks. The highest step of one atom's removal didn't predict the measured activation energies of eight whole etches of Si and SiO₂, and missed our mark. Three of those, all by halogens or their atoms, had a stage for which no path to a stable product was found, and the other five were off by 0.8 eV on average (about 80%). These checks, and any counts of repeated searches, are from calculations in our DFT code, another code. The quickest 26 of 28 steps that were searched afresh in both codes had the same sort of outcome, though in one a search found only a part of the path. Their r²SCAN+rVV10 barriers and other energies differed by a mean 0.018 eV (under 2%), and by at most 0.05 eV but for two reaction energies (0.13 and 0.28 eV), whose searches probably found different products. The other 2 weren't compared. RPBE has no dispersion term, so can put a state that dispersion binds, as it does a large adsorbed molecule, far too high. The methods' agreement is therefore also counted without it."}], "members": [{"member": "Ge(100)-(2×1), with one Br on each dimer atom; site 1; (*Ge)₂(*GeBr)GeBr; bond to *GeBr (a dimer bond)", "r²SCAN+rVV10": 1.53, "HSE06-D3(BJ)": 1.73, "rev-vdW-DF2": 1.46, "RPBE": 2.15, "ωB97M-V on a cluster": 1.7}, {"member": "Ge(100)-(2×1), with one H on each dimer atom; site 1; (*Ge)₂(*GeH)GeBr; bond to *GeH (a dimer bond)", "r²SCAN+rVV10": 1.2, "HSE06-D3(BJ)": 1.35, "rev-vdW-DF2": 1.07, "RPBE": 1.57, "ωB97M-V on a cluster": 1.4}, {"member": "Ge(110), with one H on each top Ge atom; site 1; (*Ge)(*GeH)₂GeBr; bond to *GeH (a chain bond)", "note": "Its highest saddle adds the acid across the bond the other way round, and the H and the halogen then change places. ", "r²SCAN+rVV10": 1.79, "HSE06-D3(BJ)": 1.97, "rev-vdW-DF2": 1.72, "RPBE": 2.15}, {"member": "Ge(111), with one Br on each top Ge atom; site 1; (*Ge)₃GeBr; bond to *Ge (a back bond)", "note": "Its own record lists a doubt. The path's end has H74 on the far side of Ge39 from the bond that parted.", "r²SCAN+rVV10": 2.52, "HSE06-D3(BJ)": 2.8, "rev-vdW-DF2": 2.33, "RPBE": 2.96}, {"member": "Si(100)-(2×1), with one Br on each dimer atom; site 1; (*Si)₂(*SiBr)SiBr; bond to *SiBr (a dimer bond)", "r²SCAN+rVV10": 1.72, "HSE06-D3(BJ)": 1.88, "rev-vdW-DF2": 1.65, "RPBE": 2.34, "ωB97M-V on a cluster": 1.91}, {"member": "Si(100)-(2×1), with one H on each dimer atom; site 1; (*Si)₂(*SiH)SiBr; bond to *SiH (a dimer bond)", "note": "Its own record lists a doubt.", "r²SCAN+rVV10": 1.38, "HSE06-D3(BJ)": 1.56, "rev-vdW-DF2": 1.3, "RPBE": 1.81, "ωB97M-V on a cluster": 1.58}, {"member": "Si(110), with one H on each top Si atom; site 1; (*Si)(*SiH)₂SiBr; bond to *SiH (a chain bond)", "note": "Its highest saddle adds the acid across the bond the other way round, and the H and the halogen then change places. ", "r²SCAN+rVV10": 1.8, "HSE06-D3(BJ)": 1.98, "rev-vdW-DF2": 1.72, "RPBE": 2.12}, {"member": "Si(111), with one Br on each top Si atom; site 1; (*Si)₃SiBr; bond to *Si (a back bond)", "note": "Its own record lists a doubt. The path's end has H74 on the far side of Si45 from the bond that parted.", "r²SCAN+rVV10": 2.41, "HSE06-D3(BJ)": 2.67, "rev-vdW-DF2": 2.32, "RPBE": 2.95}, {"member": "Si(111), with one H on each top Si atom; site 1; (*Si)₃SiBr; bond to *Si (a back bond)", "note": "Its own record lists a doubt.", "r²SCAN+rVV10": 1.82, "HSE06-D3(BJ)": 2.08, "rev-vdW-DF2": 1.72, "RPBE": 2.18}, {"member": "α-cristobalite SiO₂(101) with 4.9 single silanols per nm²; site 1; (*O)₃SiBr; bond to *O (a back bond)", "r²SCAN+rVV10": 0.94, "CCSD(T) on a cluster": 1.2, "HSE06-D3(BJ)": 1.06, "rev-vdW-DF2": 0.93, "RPBE": 1.4, "ωB97M-V on a cluster": 1.07}, {"member": "β-Si₃N₄(0001) with 6.0 NH₂ and 6.0 NH per nm²; site 1; (*N)₂(*NH)SiBr; bond to *NH (a back bond)", "note": "The reacting atom loses a halogen on the way, so the path doesn't end in the named product. The bond may stay as a dative one, so this is an addition across it."}], "agreement": {"margin": 0.03, "all methods but RPBE and ωB97M-V on a cluster and CCSD(T) on a cluster": {"on_each_member's_sign": {"agree": 10, "disagree": 0}, "on_each_pair's_order": {"agree": 41, "disagree": 0, "too_close_to_tell": 4}}, "all methods": {"on_each_member's_sign": {"agree": 10, "disagree": 0}, "on_each_pair's_order": {"agree": 35, "disagree": 3, "too_close_to_tell": 7}}, "HSE06-D3(BJ) against r²SCAN+rVV10": {"on_each_member's_sign": {"agree": 10, "disagree": 0}, "on_each_pair's_order": {"agree": 42, "disagree": 0, "too_close_to_tell": 3}, "mean_difference": 0.197, "mean_absolute_difference_as_percent_of_the_mean_size": 11.5, "mean_absolute_difference_in_changes_between_members_as_percent_of_their_mean_size": 10.7}, "rev-vdW-DF2 against r²SCAN+rVV10": {"on_each_member's_sign": {"agree": 10, "disagree": 0}, "on_each_pair's_order": {"agree": 41, "disagree": 0, "too_close_to_tell": 4}, "mean_difference": -0.089, "mean_absolute_difference_as_percent_of_the_mean_size": 5.2, "mean_absolute_difference_in_changes_between_members_as_percent_of_their_mean_size": 8.7}, "RPBE against r²SCAN+rVV10": {"on_each_member's_sign": {"agree": 10, "disagree": 0}, "on_each_pair's_order": {"agree": 35, "disagree": 3, "too_close_to_tell": 7}, "mean_difference": 0.452, "mean_absolute_difference_as_percent_of_the_mean_size": 26.4, "mean_absolute_difference_in_changes_between_members_as_percent_of_their_mean_size": 22.1}, "ωB97M-V on a cluster against r²SCAN+rVV10": {"on_each_member's_sign": {"agree": 5, "disagree": 0}, "on_each_pair's_order": {"agree": 10, "disagree": 0}, "mean_difference": 0.178, "mean_absolute_difference_as_percent_of_the_mean_size": 13.1, "mean_absolute_difference_in_changes_between_members_as_percent_of_their_mean_size": 9.0}}}, {"quantity": "the adsorption energy, in eV", "methods_and_checks": [{"for": ["Ge(100)-(2×1), with one Br on each dimer atom; site 1; (*Ge)₂(*GeBr)GeBr; bond to *GeBr (a dimer bond)", "Ge(100)-(2×1), with one H on each dimer atom; site 1; (*Ge)₂(*GeH)GeBr; bond to *GeH (a dimer bond)", "Ge(110), with one H on each top Ge atom; site 1; (*Ge)(*GeH)₂GeBr; bond to *GeH (a chain bond)", "Si(100)-(2×1), with one Br on each dimer atom; site 1; (*Si)₂(*SiBr)SiBr; bond to *SiBr (a dimer bond)", "Si(100)-(2×1), with one H on each dimer atom; site 1; (*Si)₂(*SiH)SiBr; bond to *SiH (a dimer bond)", "Si(110), with one H on each top Si atom; site 1; (*Si)(*SiH)₂SiBr; bond to *SiH (a chain bond)", "α-cristobalite SiO₂(101) with 4.9 single silanols per nm²; site 1; (*O)₃SiBr; bond to *O (a back bond)", "β-Si₃N₄(0001) with 6.0 NH₂ and 6.0 NH per nm²; site 1; (*N)₂(*NH)SiBr; bond to *NH (a back bond)"], "about": "Plane-wave PAW DFT on slabs in VASP 6.6.1, with no zero-point terms. A learned potential proposed the structures, r²SCAN+rVV10 converged them, and any other method is a single point on those. Where 17 saddles from the same search were set against experiments, mostly for small molecules on silicon and metals, r²SCAN+rVV10's energy from the gas was off by 0.38 eV on average (70% of their mean size), and too low in 16. Against seven measured activation energies of eliminations from silanes, halodisilanes and germanes in the gas, r²SCAN+rVV10 with zero-point terms was off by 0.18 eV on average (8%), and missed our mark on the changes between like reactions (0.28 eV off, or about 100% of their mean size). On those molecules ωB97M-V (7%) and CCSD(T) (5%) met our marks. The highest step of one atom's removal didn't predict the measured activation energies of eight whole etches of Si and SiO₂, and missed our mark. Three of those, all by halogens or their atoms, had a stage for which no path to a stable product was found, and the other five were off by 0.8 eV on average (about 80%). These checks, and any counts of repeated searches, are from calculations in our DFT code, another code. The quickest 26 of 28 steps that were searched afresh in both codes had the same sort of outcome, though in one a search found only a part of the path. Their r²SCAN+rVV10 barriers and other energies differed by a mean 0.018 eV (under 2%), and by at most 0.05 eV but for two reaction energies (0.13 and 0.28 eV), whose searches probably found different products. The other 2 weren't compared. RPBE has no dispersion term, so can put a state that dispersion binds, as it does a large adsorbed molecule, far too high. The methods' agreement is therefore also counted without it. A value “on a cluster” is a hybrid's on the slab, corrected to the named method on a cluster that is cut from it, and so isn't independent of that hybrid's."}, {"for": ["Ge(111), with one Br on each top Ge atom; site 1; (*Ge)₃GeBr; bond to *Ge (a back bond)", "Si(111), with one Br on each top Si atom; site 1; (*Si)₃SiBr; bond to *Si (a back bond)", "Si(111), with one H on each top Si atom; site 1; (*Si)₃SiBr; bond to *Si (a back bond)"], "about": "Plane-wave PAW DFT on slabs in VASP 6.6.1, with no zero-point terms. A learned potential proposed the structures, r²SCAN+rVV10 converged them, and any other method is a single point on those. Where 17 saddles from the same search were set against experiments, mostly for small molecules on silicon and metals, r²SCAN+rVV10's energy from the gas was off by 0.38 eV on average (70% of their mean size), and too low in 16. Against seven measured activation energies of eliminations from silanes, halodisilanes and germanes in the gas, r²SCAN+rVV10 with zero-point terms was off by 0.18 eV on average (8%), and missed our mark on the changes between like reactions (0.28 eV off, or about 100% of their mean size). On those molecules ωB97M-V (7%) and CCSD(T) (5%) met our marks. The highest step of one atom's removal didn't predict the measured activation energies of eight whole etches of Si and SiO₂, and missed our mark. Three of those, all by halogens or their atoms, had a stage for which no path to a stable product was found, and the other five were off by 0.8 eV on average (about 80%). These checks, and any counts of repeated searches, are from calculations in our DFT code, another code. The quickest 26 of 28 steps that were searched afresh in both codes had the same sort of outcome, though in one a search found only a part of the path. Their r²SCAN+rVV10 barriers and other energies differed by a mean 0.018 eV (under 2%), and by at most 0.05 eV but for two reaction energies (0.13 and 0.28 eV), whose searches probably found different products. The other 2 weren't compared. RPBE has no dispersion term, so can put a state that dispersion binds, as it does a large adsorbed molecule, far too high. The methods' agreement is therefore also counted without it."}], "members": [{"member": "Ge(100)-(2×1), with one Br on each dimer atom; site 1; (*Ge)₂(*GeBr)GeBr; bond to *GeBr (a dimer bond)", "r²SCAN+rVV10": -0.41, "HSE06-D3(BJ)": -0.29, "rev-vdW-DF2": -0.34, "RPBE": 0.13}, {"member": "Ge(100)-(2×1), with one H on each dimer atom; site 1; (*Ge)₂(*GeH)GeBr; bond to *GeH (a dimer bond)", "r²SCAN+rVV10": -0.43, "HSE06-D3(BJ)": -0.37, "rev-vdW-DF2": -0.39, "RPBE": -0.09}, {"member": "Ge(110), with one H on each top Ge atom; site 1; (*Ge)(*GeH)₂GeBr; bond to *GeH (a chain bond)", "r²SCAN+rVV10": -0.29, "HSE06-D3(BJ)": -0.26, "rev-vdW-DF2": -0.27, "RPBE": -0.13}, {"member": "Ge(111), with one Br on each top Ge atom; site 1; (*Ge)₃GeBr; bond to *Ge (a back bond)", "note": "Its own record lists a doubt. The path's end has H74 on the far side of Ge39 from the bond that parted.", "r²SCAN+rVV10": -0.22, "HSE06-D3(BJ)": -0.17, "rev-vdW-DF2": -0.17, "RPBE": 0.0}, {"member": "Si(100)-(2×1), with one Br on each dimer atom; site 1; (*Si)₂(*SiBr)SiBr; bond to *SiBr (a dimer bond)", "r²SCAN+rVV10": -0.25, "HSE06-D3(BJ)": -0.12, "rev-vdW-DF2": -0.18, "RPBE": 0.33, "ωB97M-V on a cluster": -0.13}, {"member": "Si(100)-(2×1), with one H on each dimer atom; site 1; (*Si)₂(*SiH)SiBr; bond to *SiH (a dimer bond)", "note": "Its own record lists a doubt.", "r²SCAN+rVV10": -0.36, "HSE06-D3(BJ)": -0.29, "rev-vdW-DF2": -0.32, "RPBE": -0.01, "ωB97M-V on a cluster": -0.27}, {"member": "Si(110), with one H on each top Si atom; site 1; (*Si)(*SiH)₂SiBr; bond to *SiH (a chain bond)", "r²SCAN+rVV10": -0.24, "HSE06-D3(BJ)": -0.22, "rev-vdW-DF2": -0.23, "RPBE": -0.08}, {"member": "Si(111), with one Br on each top Si atom; site 1; (*Si)₃SiBr; bond to *Si (a back bond)", "note": "Its own record lists a doubt. The path's end has H74 on the far side of Si45 from the bond that parted.", "r²SCAN+rVV10": -0.21, "HSE06-D3(BJ)": -0.17, "rev-vdW-DF2": -0.17, "RPBE": -0.01}, {"member": "Si(111), with one H on each top Si atom; site 1; (*Si)₃SiBr; bond to *Si (a back bond)", "note": "Its own record lists a doubt.", "r²SCAN+rVV10": -0.23, "HSE06-D3(BJ)": -0.21, "rev-vdW-DF2": -0.22, "RPBE": -0.06}, {"member": "α-cristobalite SiO₂(101) with 4.9 single silanols per nm²; site 1; (*O)₃SiBr; bond to *O (a back bond)", "r²SCAN+rVV10": -0.72, "HSE06-D3(BJ)": -0.68, "rev-vdW-DF2": -0.65, "RPBE": -0.4}, {"member": "β-Si₃N₄(0001) with 6.0 NH₂ and 6.0 NH per nm²; site 1; (*N)₂(*NH)SiBr; bond to *NH (a back bond)", "note": "Its own record lists a doubt. The bond may stay as a dative one, so this is an addition across it.", "r²SCAN+rVV10": -0.82, "CCSD(T) on a cluster": -0.75, "HSE06-D3(BJ)": -0.76, "rev-vdW-DF2": -0.77, "RPBE": -0.47, "ωB97M-V on a cluster": -0.77}], "agreement": {"margin": 0.03, "all methods but RPBE and ωB97M-V on a cluster and CCSD(T) on a cluster": {"on_each_member's_sign": {"agree": 11, "disagree": 0}, "on_each_pair's_order": {"agree": 41, "disagree": 1, "too_close_to_tell": 13}}, "all methods": {"on_each_member's_sign": {"agree": 6, "disagree": 2, "too_close_to_tell": 3}, "on_each_pair's_order": {"agree": 30, "disagree": 11, "too_close_to_tell": 14}}, "HSE06-D3(BJ) against r²SCAN+rVV10": {"on_each_member's_sign": {"agree": 11, "disagree": 0}, "on_each_pair's_order": {"agree": 41, "disagree": 1, "too_close_to_tell": 13}, "mean_difference": 0.0582, "mean_absolute_difference_as_percent_of_the_mean_size": 15.3, "mean_absolute_difference_in_changes_between_members_as_percent_of_their_mean_size": 18.5}, "rev-vdW-DF2 against r²SCAN+rVV10": {"on_each_member's_sign": {"agree": 11, "disagree": 0}, "on_each_pair's_order": {"agree": 43, "disagree": 0, "too_close_to_tell": 12}, "mean_difference": 0.0427, "mean_absolute_difference_as_percent_of_the_mean_size": 11.2, "mean_absolute_difference_in_changes_between_members_as_percent_of_their_mean_size": 11.8}, "RPBE against r²SCAN+rVV10": {"on_each_member's_sign": {"agree": 6, "disagree": 2, "too_close_to_tell": 3}, "on_each_pair's_order": {"agree": 30, "disagree": 11, "too_close_to_tell": 14}, "mean_difference": 0.308, "mean_absolute_difference_as_percent_of_the_mean_size": 81.1, "mean_absolute_difference_in_changes_between_members_as_percent_of_their_mean_size": 75.1}, "ωB97M-V on a cluster against r²SCAN+rVV10": {"on_each_member's_sign": {"agree": 3, "disagree": 0}, "on_each_pair's_order": {"agree": 3, "disagree": 0}, "mean_difference": 0.0867, "mean_absolute_difference_as_percent_of_the_mean_size": 18.2, "mean_absolute_difference_in_changes_between_members_as_percent_of_their_mean_size": 12.3}}}, {"quantity": "the reaction energy, in eV", "methods_and_checks": [{"for": ["Ge(100)-(2×1), with one Br on each dimer atom; site 1; (*Ge)₂(*GeBr)GeBr; bond to *GeBr (a dimer bond)", "Ge(100)-(2×1), with one H on each dimer atom; site 1; (*Ge)₂(*GeH)GeBr; bond to *GeH (a dimer bond)", "Ge(110), with one H on each top Ge atom; site 1; (*Ge)(*GeH)₂GeBr; bond to *GeH (a chain bond)", "Si(100)-(2×1), with one Br on each dimer atom; site 1; (*Si)₂(*SiBr)SiBr; bond to *SiBr (a dimer bond)", "Si(100)-(2×1), with one H on each dimer atom; site 1; (*Si)₂(*SiH)SiBr; bond to *SiH (a dimer bond)", "Si(110), with one H on each top Si atom; site 1; (*Si)(*SiH)₂SiBr; bond to *SiH (a chain bond)", "α-cristobalite SiO₂(101) with 4.9 single silanols per nm²; site 1; (*O)₃SiBr; bond to *O (a back bond)", "β-Si₃N₄(0001) with 6.0 NH₂ and 6.0 NH per nm²; site 1; (*N)₂(*NH)SiBr; bond to *NH (a back bond)"], "about": "Plane-wave PAW DFT on slabs in VASP 6.6.1, with no zero-point terms. A learned potential proposed the structures, r²SCAN+rVV10 converged them, and any other method is a single point on those. Where 17 saddles from the same search were set against experiments, mostly for small molecules on silicon and metals, r²SCAN+rVV10's energy from the gas was off by 0.38 eV on average (70% of their mean size), and too low in 16. Against seven measured activation energies of eliminations from silanes, halodisilanes and germanes in the gas, r²SCAN+rVV10 with zero-point terms was off by 0.18 eV on average (8%), and missed our mark on the changes between like reactions (0.28 eV off, or about 100% of their mean size). On those molecules ωB97M-V (7%) and CCSD(T) (5%) met our marks. The highest step of one atom's removal didn't predict the measured activation energies of eight whole etches of Si and SiO₂, and missed our mark. Three of those, all by halogens or their atoms, had a stage for which no path to a stable product was found, and the other five were off by 0.8 eV on average (about 80%). These checks, and any counts of repeated searches, are from calculations in our DFT code, another code. The quickest 26 of 28 steps that were searched afresh in both codes had the same sort of outcome, though in one a search found only a part of the path. Their r²SCAN+rVV10 barriers and other energies differed by a mean 0.018 eV (under 2%), and by at most 0.05 eV but for two reaction energies (0.13 and 0.28 eV), whose searches probably found different products. The other 2 weren't compared. RPBE has no dispersion term, so can put a state that dispersion binds, as it does a large adsorbed molecule, far too high. The methods' agreement is therefore also counted without it. A value “on a cluster” is a hybrid's on the slab, corrected to the named method on a cluster that is cut from it, and so isn't independent of that hybrid's."}, {"for": ["Ge(111), with one Br on each top Ge atom; site 1; (*Ge)₃GeBr; bond to *Ge (a back bond)", "Si(111), with one Br on each top Si atom; site 1; (*Si)₃SiBr; bond to *Si (a back bond)", "Si(111), with one H on each top Si atom; site 1; (*Si)₃SiBr; bond to *Si (a back bond)"], "about": "Plane-wave PAW DFT on slabs in VASP 6.6.1, with no zero-point terms. A learned potential proposed the structures, r²SCAN+rVV10 converged them, and any other method is a single point on those. Where 17 saddles from the same search were set against experiments, mostly for small molecules on silicon and metals, r²SCAN+rVV10's energy from the gas was off by 0.38 eV on average (70% of their mean size), and too low in 16. Against seven measured activation energies of eliminations from silanes, halodisilanes and germanes in the gas, r²SCAN+rVV10 with zero-point terms was off by 0.18 eV on average (8%), and missed our mark on the changes between like reactions (0.28 eV off, or about 100% of their mean size). On those molecules ωB97M-V (7%) and CCSD(T) (5%) met our marks. The highest step of one atom's removal didn't predict the measured activation energies of eight whole etches of Si and SiO₂, and missed our mark. Three of those, all by halogens or their atoms, had a stage for which no path to a stable product was found, and the other five were off by 0.8 eV on average (about 80%). These checks, and any counts of repeated searches, are from calculations in our DFT code, another code. The quickest 26 of 28 steps that were searched afresh in both codes had the same sort of outcome, though in one a search found only a part of the path. Their r²SCAN+rVV10 barriers and other energies differed by a mean 0.018 eV (under 2%), and by at most 0.05 eV but for two reaction energies (0.13 and 0.28 eV), whose searches probably found different products. The other 2 weren't compared. RPBE has no dispersion term, so can put a state that dispersion binds, as it does a large adsorbed molecule, far too high. The methods' agreement is therefore also counted without it."}], "members": [{"member": "Ge(100)-(2×1), with one Br on each dimer atom; site 1; (*Ge)₂(*GeBr)GeBr; bond to *GeBr (a dimer bond)", "note": "It's to the lowest product found. The path's own is +0.48 eV in r²SCAN+rVV10. ", "r²SCAN+rVV10": -0.22, "HSE06-D3(BJ)": 0.01, "rev-vdW-DF2": -0.14, "RPBE": 0.56}, {"member": "Ge(100)-(2×1), with one H on each dimer atom; site 1; (*Ge)₂(*GeH)GeBr; bond to *GeH (a dimer bond)", "r²SCAN+rVV10": -0.39, "HSE06-D3(BJ)": -0.24, "rev-vdW-DF2": -0.3, "RPBE": 0.16, "ωB97M-V on a cluster": -0.43}, {"member": "Ge(110), with one H on each top Ge atom; site 1; (*Ge)(*GeH)₂GeBr; bond to *GeH (a chain bond)", "note": "It's to the lowest product found. The path's own is +1.00 eV in r²SCAN+rVV10. ", "r²SCAN+rVV10": 0.64, "HSE06-D3(BJ)": 0.85, "rev-vdW-DF2": 0.72, "RPBE": 1.19}, {"member": "Ge(111), with one Br on each top Ge atom; site 1; (*Ge)₃GeBr; bond to *Ge (a back bond)", "note": "Its own record lists a doubt. It's to the lowest product found. The path's own is +1.52 eV in r²SCAN+rVV10. ", "r²SCAN+rVV10": 1.06, "HSE06-D3(BJ)": 1.3, "rev-vdW-DF2": 1.15, "RPBE": 1.8}, {"member": "Si(100)-(2×1), with one Br on each dimer atom; site 1; (*Si)₂(*SiBr)SiBr; bond to *SiBr (a dimer bond)", "note": "It's to the lowest product found. The path's own is -0.26 eV in r²SCAN+rVV10. ", "r²SCAN+rVV10": -0.91, "HSE06-D3(BJ)": -0.71, "rev-vdW-DF2": -0.76, "RPBE": -0.19}, {"member": "Si(100)-(2×1), with one H on each dimer atom; site 1; (*Si)₂(*SiH)SiBr; bond to *SiH (a dimer bond)", "note": "Its own record lists a doubt.", "r²SCAN+rVV10": -1.21, "HSE06-D3(BJ)": -1.03, "rev-vdW-DF2": -1.07, "RPBE": -0.54, "ωB97M-V on a cluster": -1.29}, {"member": "Si(110), with one H on each top Si atom; site 1; (*Si)(*SiH)₂SiBr; bond to *SiH (a chain bond)", "note": "It's to the lowest product found. The path's own is +0.32 eV in r²SCAN+rVV10. ", "r²SCAN+rVV10": -0.05, "HSE06-D3(BJ)": 0.14, "rev-vdW-DF2": 0.05, "RPBE": 0.54}, {"member": "Si(111), with one Br on each top Si atom; site 1; (*Si)₃SiBr; bond to *Si (a back bond)", "note": "Its own record lists a doubt. It's to the lowest product found, which is at another bond or site than the path. The path's own is +0.83 eV in r²SCAN+rVV10.", "r²SCAN+rVV10": 0.56, "HSE06-D3(BJ)": 0.78, "rev-vdW-DF2": 0.6, "RPBE": 1.19}, {"member": "Si(111), with one H on each top Si atom; site 1; (*Si)₃SiBr; bond to *Si (a back bond)", "note": "Its own record lists a doubt. It's to the lowest product found. The path's own is -0.17 eV in r²SCAN+rVV10. ", "r²SCAN+rVV10": -0.25, "HSE06-D3(BJ)": -0.04, "rev-vdW-DF2": -0.15, "RPBE": 0.32}, {"member": "α-cristobalite SiO₂(101) with 4.9 single silanols per nm²; site 1; (*O)₃SiBr; bond to *O (a back bond)", "note": "It's to the lowest product found, which is at another bond or site than the path. The path's own is +0.60 eV in r²SCAN+rVV10.", "r²SCAN+rVV10": -0.45, "HSE06-D3(BJ)": -0.3, "rev-vdW-DF2": -0.34, "RPBE": -0.08}, {"member": "β-Si₃N₄(0001) with 6.0 NH₂ and 6.0 NH per nm²; site 1; (*N)₂(*NH)SiBr; bond to *NH (a back bond)", "note": "Other bonds changed too, so its value isn't this step's. The bond may stay as a dative one, so this is an addition across it."}], "agreement": {"margin": 0.03, "all methods but RPBE and ωB97M-V on a cluster": {"on_each_member's_sign": {"agree": 8, "disagree": 1, "too_close_to_tell": 1}, "on_each_pair's_order": {"agree": 44, "disagree": 0, "too_close_to_tell": 1}}, "all methods": {"on_each_member's_sign": {"agree": 6, "disagree": 4}, "on_each_pair's_order": {"agree": 42, "disagree": 0, "too_close_to_tell": 3}}, "HSE06-D3(BJ) against r²SCAN+rVV10": {"on_each_member's_sign": {"agree": 8, "disagree": 1, "too_close_to_tell": 1}, "on_each_pair's_order": {"agree": 44, "disagree": 0, "too_close_to_tell": 1}, "mean_difference": 0.198, "mean_absolute_difference_as_percent_of_the_mean_size": 34.5, "mean_absolute_difference_in_changes_between_members_as_percent_of_their_mean_size": 4.4}, "rev-vdW-DF2 against r²SCAN+rVV10": {"on_each_member's_sign": {"agree": 9, "disagree": 1}, "on_each_pair's_order": {"agree": 44, "disagree": 0, "too_close_to_tell": 1}, "mean_difference": 0.098, "mean_absolute_difference_as_percent_of_the_mean_size": 17.1, "mean_absolute_difference_in_changes_between_members_as_percent_of_their_mean_size": 4.3}, "RPBE against r²SCAN+rVV10": {"on_each_member's_sign": {"agree": 6, "disagree": 4}, "on_each_pair's_order": {"agree": 42, "disagree": 0, "too_close_to_tell": 3}, "mean_difference": 0.617, "mean_absolute_difference_as_percent_of_the_mean_size": 107.5, "mean_absolute_difference_in_changes_between_members_as_percent_of_their_mean_size": 16.6}, "ωB97M-V on a cluster against r²SCAN+rVV10": {"on_each_member's_sign": {"agree": 2, "disagree": 0}, "on_each_pair's_order": {"agree": 1, "disagree": 0}, "mean_difference": -0.06, "mean_absolute_difference_as_percent_of_the_mean_size": 7.5, "mean_absolute_difference_in_changes_between_members_as_percent_of_their_mean_size": 4.9}}}]}